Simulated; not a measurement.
{"formula": "Cs3B6H12Se4Br", "space_group": "P6_3mc", "property": "point defect", "of": {"defect": "Be on B's site", "site": ["B", "6c", 0.4363, 0.5637, 0.6689]}, "method": {"name": "DD-RSH-CAM supercell at one k-point, with the atoms held where r²SCAN left them after a search in PBEsol, and corrected for its size", "program": "VASP 6.6.1, with our DFT code for the band gap and the permittivities, and pydefect 0.10.1 for the correction", "known_error": "Four deep acceptors' levels were 0.4 to 1.2 eV deeper than measured."}, "notes": ["Charges from +1 to −1 were calculated, in a supercell of 104 atoms whose images lie 10.7 Å apart. There, at one mean-value k-point, away from Γ, VASP relaxed eleven defect structures with PBEsol, and then, with r²SCAN, the best at each charge that the defect held. A relaxation stops, often at its first step in the second functional, once it is predicted to gain under 4 meV more in the first or 8 meV in the second, and that gain is counted. One that runs out of steps may have up to 50 meV left. The size correction (after Kumagai and Oba) uses a static permittivity of 5.4 to 5.9 by axis. Of two sites it is on the one that is lowest at a charge of −1, by 0.13 eV in PBEsol. Its other charges were started only there, and on another site its levels may differ.", "VASP then ran DD-RSH-CAM on four of the defect's structures and on the perfect cell, with the atoms held. Those are the states that were stable in r²SCAN or might become so, and the hybrid hasn't tested any other charge. The valence-band top is the perfect cell's highest level, moved by r²SCAN's step from its k-point to the true top, and the gap of 7.1 eV is DD-RSH-CAM's by our DFT code. DD-RSH-CAM's share of exact exchange falls from 100% at short range to 32% at long range, which is the inverse of the crystal's electronic permittivity, and is half way between at 0.4 Å.", "This Be has no valence electron left to give once the defect's charge is −1, so at +1 the further holes are on the host's atoms. Only the nearest neighbours are listed, so longer bonds may be left out.", "The remaining notes are on the crystal's structure and ground state.", "The gap in r²SCAN is typically 20 to 30% too narrow, by our tests."], "caution": "Some of these results are doubtful; see the notes after them.", "structure": {"cell": {"a": 10.721, "c": 8.887}, "sites": [["Cs", "6c", 0.1558, 0.8442, 0], ["B", "6c", 0.2308, 0.7692, 0.3657], ["B", "6c", 0.4363, 0.5637, 0.6689], ["H", "6c", 0.4338, 0.5662, 0.8046], ["H", "6c", 0.4963, 0.5037, 0.6174], ["H", "12d", 0.1076, 0.4044, 0.3236], ["Se", "2b", "1/3", "2/3", 0.2765], ["Se", "6c", 0.2258, 0.7742, 0.5969], ["Br", "2a", 0, 0, 0.254]], "relaxed_in": "r²SCAN", "starting_structure": "a calculated one from the Materials Project"}, "values": {"host_band_gap_eV": 7.14, "stable_charges": [1, -1], "transition_levels": [{"charges": "+1/-1", "above_valence_band_eV": 3.25, "below_conduction_band_eV": 3.88}]}, "ground_state": {"method": "r²SCAN", "program": "our DFT code", "energy_above_hull_meV_per_atom": 0, "magnetic_order": "none"}, "notes_on_the_results": {"notes": ["As the Fermi level rises through the gap, the defect's charge goes from +1 to −1. (+1/−1) lies 3.25 eV above the valence-band top and 3.88 eV below the conduction-band bottom. It takes more than one electron at once (negative U), and there the charge 0 lies 0.84 eV higher.", "Counting from the valence-band top, the study from r²SCAN's energies, in HSE06's gap of 5.6 eV, has (+1/−1) at 2.15 eV. That puts (+1/−1) 3.47 eV below HSE06's conduction-band bottom.", "At a charge of −1, it has 2 H at 1.41 Å, where B had 2 H at 1.21 Å. At a charge of +1, it has 3 H at 1.53 to 1.64 Å and 2 Se at 2.12 Å, where B had 2 H at 1.21 Å and 2 Se at 2.06 Å, and lies 0.8 Å off the site, and 3 H atoms have moved 1.5 to 1.9 Å off their sites, and two H have formed a bond of 0.80 Å.", "At a charge of +1, DD-RSH-CAM leaves a force of 0.7 eV/Å, net of any in the perfect cell, on an atom, so that state might gain up to some tenths of an eV by relaxing."]}, "run_times": {"this_property": ["Our DFT code, r²SCAN DFPT permittivity and Born charges with their ground state (52 atoms, 3×3×3 k-mesh, further k-points of its own for the field's response): 55 s on 16 vCPUs (AMD EPYC).", "Our DFT code, RPA@r²SCAN dielectric matrix at one q-point with its ground state (52 atoms, 1 k-point, 3,691 empty bands, 100 eV screening cutoff): 6.8 min on 16 vCPUs (Intel Xeon).", "Our DFT code, DD-RSH-CAM single point (52 atoms, 12 k-points): 2.2 min on 32 vCPUs (Intel Xeon).", "Our DFT code, DD-RSH-CAM's screened stand-in single point with band energies (52 atoms, 12 k-points, bands at 2 k-points): 5.4 min on 32 vCPUs (Intel Xeon).", "Our DFT code, r²SCAN single point (52 atoms, 3×3×3 k-mesh): 54 s on 4 vCPUs (Intel Xeon).", "Our DFT code, HSE06 single point with band energies (52 atoms, 12 k-points, bands at 2 k-points): 2.2 min on 32 vCPUs (AMD EPYC).", "Our DFT code, r²SCAN single point with band energies (52 atoms, 36 k-points, bands at 4 k-points): 12 s on 16 vCPUs (AMD EPYC).", "Our DFT code, r²SCAN DFPT Γ-point phonons, permittivity and Born charges with their ground state (52 atoms, 3×3×3 k-mesh, further k-points of its own for the field's response): 4.3 min on 16 vCPUs (Intel Xeon).", "pydefect, finite-size charge corrections, 22 runs: 2 to 3 s each on 4 vCPUs, summing to 45 s.", "Its runs, timed or not, include those on the perfect crystal, and the semilocal search for the defect's structures."]}}